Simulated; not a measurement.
{"formula": "SrPdP", "space_group": "I4_1md", "property": "optical response and colour of a metal", "method": {"name": "r²SCAN", "program": "dft", "known_error": "In our tests on 21 metals, its reflectance near 633 nm missed the measured one by 4 percentage points in the median, but by 19 to 28 in copper, TiN and AuAl₂, and in an earlier test by 38 in VN."}, "notes": ["The spectrum is that of independent particles, without local fields or spin–orbit coupling. The free electrons' damping isn't calculated, but taken as 0.1 eV. The transitions between bands are smeared by 0.1 eV, and their lifetimes, which would smooth peaks and dips, are left out.", "A reflectance is a flat surface's at normal incidence, and the colour is that of its mirror reflection in daylight. They and ε are means over polarisations. The film is free-standing and has that mean ε, and the sunlight is AM1.5G. The sphere is far smaller than the wavelength, and a value for a range is a mean over photon energy. The dip is the lowest clear local minimum from 390 to 750 nm, and its place is only rough.", "The lowest plasmon is taken as the first energy at which ε₁ rises through zero with an ε₂ under 2, or under 5 if that zero is sharp. The strongest peak of energy loss can lie far higher. Over 8 eV ε₁ often grazes zero, so the plasmon can be many eV wide, and another zero could have counted. Its energy hasn't been tested against measurement."], "caution": "The crystal's structure or ground state is in some doubt; see the notes after the results.", "values": {"unscreened_plasma_energy_of_free_electrons_eV": 3.87, "least_unscreened_plasma_energy_over_polarisations_eV": 3.51, "polarisation_of_plasmon_and_onset": "across c", "lowest_plasmon_eV": 13.84, "interband_onset_eV": null, "reflectance_percent": {"450 nm": 34, "550 nm": 46, "633 nm": 43, "650 nm": 42}, "permittivity_at_633_nm": {"ε1": 2.8, "ε2": 14}, "dip_in_reflectance": {"wavelength_nm": 410, "reflectance_percent": 30}, "interband_ε2": {"0.5 eV": 28, "0.75 eV": 7.5, "1 eV": 7.8, "1.25 eV": 9.1, "1.5 eV": 8.1, "2 eV": 15, "3 eV": 4.4, "5 eV": 4.9}, "colour_CIELAB": {"L*": 73, "a*": -2, "b*": 13, "C*": 13}, "sunlight_absorbed_by_an_opaque_piece_percent": 54, "daylight_through_a_10_nm_film_percent": 42, "width_of_hyperbolic_range_eV": 0.0, "absorption_of_a_small_sphere_in_water_um2_per_um3": {"400 to 700 nm": 23, "700 to 1350 nm": 13}, "mean_interband_ε2_from_800_to_2500_nm": 9.7}, "structure": {"cell": {"a": 4.242, "c": 14.453}, "sites": [["Sr", "4a", 0, 0, 0], ["Pd", "4a", 0, 0, 0.4157], ["P", "4a", 0, 0, 0.5828]], "relaxed_in": "r²SCAN", "starting_structure": "a calculated one from the Alexandria database"}, "ground_state": {"method": "r²SCAN", "program": "dft", "energy_above_hull_meV_per_atom": 13, "magnetic_order": "none"}, "notes_on_the_results": {"notes": ["The free electrons' plasma energy is 3.87 eV (4.0 across c and 3.5 along c). The plasmon is given for light polarised across c, where the crystal conducts best. That polarisation's ε₁ first rises through zero at 1.37 eV, but with an ε₂ of 3.9 that is too damped to count as a plasmon. With such a loss a zero counts only if its width is under a fifth of its energy, and this one's width is 0.36 eV. The lowest zero that is sharp, or has little loss, is the plasmon at 13.84 eV.", "Up to 8 eV, the mean ε₂ of the transitions between bands has local peaks of 11 at 1.2 eV, 15 at 2.0 eV, 8.0 at 3.3 eV and 6.0 at 5.3 eV. For light polarised across c, the ε₂ of the transitions between bands is already over 1 at 0.3 eV, the lowest energy that is looked at, so no onset is given. A clear window, in which it stays under 1 just above the plasmon, is looked for only where the plasmon lies under 5 eV.", "At 633 nm, by axis, ε is 4.1 + 9.6i across c and 0.03 + 24i along c. Depending on the polarisation, it reflects 36% across c and 57% along c, a contrast of 21 points.", "Between 0.5 and 5 eV, a small sphere of it in water absorbs with its most prominent peak at 1.28 eV, where its cross-section for each volume is 22 μm² per μm³ and ε is −2.0 + 4.3i for the polarisation that absorbs most. By 5 eV that cross-section has risen further, to 41. The sphere's plasmon needs ε₁ near −3.5 and a small ε₂.", "From 2.26 eV to 3.39 eV, ε₁ is negative for one polarisation and positive for another, and that is the widest of several such stretches. But to count as hyperbolic it has to be larger in size than ε₂ in both, and no such range is 0.05 eV wide. Within that stretch it comes nearest at 2.60 eV, where ε is 4.3 + 4.6i across c and −5.1 + 4.3i along c.", "The remaining notes are on the crystal's structure and ground state.", "The crystal lies 13 meV per atom above another structure of this formula, one built by analogy with a form of SrPdAs, in space group P6_3/mmc."]}, "run_times": {"this_property": ["r²SCAN single point with independent-particle optics (6 atoms, 512 k-points, 92 bands, k·p interpolation between the k-points): 82 s on 4 vCPUs (Intel Xeon)."]}}